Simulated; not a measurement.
{"formula": "Tl4GeSiS6", "space_group": "P1", "property": "band gap", "method": {"name": "HSE06, without phonons or spin–orbit coupling, but for the values that name the coupling", "program": "dft", "known_error": "In our tests on 150 semiconductors to which it gave 1 to 4 eV, HSE06 missed the measured gap by 0.3 eV on average, and was up to about 1 eV too narrow in ionic ones."}, "notes": ["HSE06's band edges were sought on its k-mesh, at points where the ground state's bands lie at or near their edges, and where its own levels pointed to a narrower gap. So a place that symmetry doesn't fix is usually taken from those bands, and is only rough.", "The change that spin–orbit coupling makes to the gap is from HSE06 made self-consistent with it.", "In our tests on 16 gaps under 4 eV, HSE06 with the coupling was 0.2 eV narrower than measured on average, and it can be 1 eV narrower in an ionic crystal.", "Coordinates of k are in the reciprocal axes of the conventional cell."], "values": {"band_gap_eV": 2.38, "gap_type": "indirect", "valence_top_at": "near k = (0.58, 0.33, 0)", "conduction_bottom_at": "near k = (−0.03, 0.2, 0.42)", "least_direct_gap_eV": 2.59, "least_direct_gap_at": "zone-boundary point k = (0.5, 0.5, 0)", "band_gap_with_spin_orbit_eV": 2.28, "least_direct_gap_with_spin_orbit_eV": 2.42}, "structure": {"cell": {"a": 6.689, "b": 6.597, "c": 8.36, "alpha": 90.88, "beta": 68.49, "gamma": 68.04}, "sites": [["Tl", "1a", 0, 0, 0], ["Tl", "1a", 0.1413, 0.2563, 0.4384], ["Tl", "1a", 0.3661, 0.3743, 0.7804], ["Tl", "1a", 0.5122, 0.6236, 0.2226], ["Ge", "1a", 0.6856, 0.7692, 0.7929], ["Si", "1a", 0.8235, 0.8628, 0.4272], ["S", "1a", 0.0008, 0.6156, 0.2054], ["S", "1a", 0.0136, 0.7948, 0.5977], ["S", "1a", 0.4978, 0.0274, 0.0225], ["S", "1a", 0.5009, 0.8434, 0.606], ["S", "1a", 0.7493, 0.1873, 0.3782], ["S", "1a", 0.7667, 0.4302, 0.8387]], "relaxed_in": "r²SCAN+rVV10", "starting_structure": "a calculated one from the Open Quantum Materials Database"}, "ground_state": {"method": "r²SCAN+rVV10", "program": "dft", "energy_above_hull_meV_per_atom": 1, "band_gap_eV": 1.95, "band_gap_with_spin_orbit_eV": 1.85, "magnetic_order": "none"}, "run_times": {"this_property": ["HSE06 single point with band energies, 2 runs (12 atoms): 18 s (12 k-points, bands at 3 k-points) and 57 s (36 k-points, bands at 8 k-points) on 16 vCPUs (Intel Xeon).", "HSE06+SOC single point with band energies (12 atoms, 12 k-points, bands at 3 k-points): 2.6 min on 16 vCPUs (Intel Xeon).", "Together these used 62 vCPU-minutes."]}}